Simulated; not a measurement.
{"formula": "Pd4AuTe8", "space_group": "R-3m", "property": "plasma frequency and Fermi velocity", "method": {"name": "r²SCAN+rVV10", "program": "The DFT code and BoltzTraP2 26.3.1", "known_error": "In our tests on 28 metals, its plasma frequencies missed the measured ones by 13% in the median and were mostly too high, most of all in the magnets Fe and FeSn, at 1.7 and 2.6 times the measured."}, "notes": ["BoltzTraP2 interpolated the bands from 489 irreducible k-points. The sums over the Fermi surface are at 300 K, without spin–orbit coupling. The plasma frequency is Drude's, unscreened. All electrons are taken to have one mean free path λ, which isn't calculated. Correlations that make electrons heavier are left out."], "values": {"plasma_frequency_eV": 3.63, "rms_fermi_velocity_1e5_m_per_s": 5.32, "resistivity_times_mean_free_path_1e-16_ohm_m2": 21.0, "lowest_plasma_frequency_eV": 3.63, "highest_plasma_frequency_eV": 3.65, "resistivity_times_mean_free_path_along_best_axis_1e-16_ohm_m2": 20.6, "resistivity_times_mean_free_path_along_worst_axis_1e-16_ohm_m2": 21.2}, "structure": {"cell": {"a": 7.968, "c": 18.821}, "sites": [["Pd", "3a", 0, 0, 0], ["Pd", "9e", 0.5, 0, 0], ["Au", "3b", 0, 0, 0.5], ["Te", "6c", 0, 0, 0.2577], ["Te", "18h", 0.1647, 0.8353, 0.5913]], "relaxed_in": "r²SCAN+rVV10", "starting_structure": "a calculated one from the Alexandria database"}, "ground_state": {"method": "r²SCAN+rVV10", "program": "dft", "energy_above_hull_meV_per_atom": 97, "magnetic_order": "none"}, "notes_on_the_results": {"notes": ["The plasma frequency is 3.63 eV in the ab plane and 3.65 along c, with a root mean square of 3.63. On their own k-mesh, these sums have 0.47 states per eV and atom at the Fermi level.", "The resistivity times λ is 21.2 × 10⁻¹⁶ Ω m² in the ab plane and 20.6 along c, with a harmonic mean of 21.0."]}, "run_times": {"this_property": ["r²SCAN+rVV10 single point with band energies, 7 runs (13 atoms, 5×5×5 k-mesh): from 8 s (bands at 32 k-points) to 34 s (bands at 320 k-points) on 16 vCPUs (Intel Xeon), summing to 2.6 min.", "BoltzTraP2, band interpolation and Boltzmann transport, 4 runs (13 atoms, 7 bands): from 2 s (32 irreducible k-points) to 4 s (489 irreducible k-points) on 4 vCPUs (AMD EPYC), summing to 12 s.", "Together these used 42 vCPU-minutes."]}}